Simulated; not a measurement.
{"formula": "GeO2", "space_group": "I-42d", "property": "orbital make-up of the electronic states", "method": {"name": "r²SCAN, with Löwdin's projections of the states", "program": "our DFT code", "known_error": "In our tests on 61 crystals, our DFT code and VASP agreed within 0.05 eV on a centre and 1 point on a share nine times in ten, but another choice of orbitals often changes a share by 10 to 60% of itself, and typically moves a centre by 0.1 eV, or by 0.3 for an early metal's d and 0.7 for a metal's p."}, "notes": ["Our DFT code projects the states on free atoms' orbitals, made orthogonal by Löwdin's method, and our own script averages over energy, so counts and shares are approximate.", "A shell's centre is the mean energy of the middle 80% of its filled states, over all its element's atoms, and its marks are the means around their 10% and 90% points. Its count includes its share of the bonds, so a formally empty shell has one too.", "What a shell has below the lowest energy that is counted, as in the 2s bands of N, O and F, is left out, so its count can be short.", "Energies are from the valence-band top, and states are counted down to −12 eV, or −17 for Ge 4s. A shell may have gaps between its marks, so its centre is a mean and needn't be a level. Weight in a distant band can pull a mark far out, and the centre too.", "The shares of the highest filled and the lowest empty state are means over any states that are degenerate with them. Those within 0.3 eV can differ, since a flatter band nearby can outweigh that state.", "The rest of the states lies in shells that aren't named, such as most elements' outer s, or in no orbital, as between the atoms.", "The remaining notes are on the crystal's structure and ground state.", "The gap in r²SCAN is typically 20 to 30% too narrow, by our tests."], "structure": {"cell": {"a": 5.053, "c": 7.52}, "sites": [["Ge", "4a", 0, 0, 0], ["O", "8d", 0.1487, 0.25, 0.125]], "relaxed_in": "r²SCAN", "starting_structure": "a calculated one from the Open Quantum Materials Database"}, "values": {"filled_shells": {"Ge 4s": {"electrons_per_atom": 0.5, "centre_eV": -6.94, "lower_mark_eV": -8.2, "upper_mark_eV": -4.1}, "Ge 4p": {"electrons_per_atom": 0.9, "centre_eV": -3.47, "lower_mark_eV": -5.7, "upper_mark_eV": -1.3}, "O 2p": {"electrons_per_atom": 5.0, "centre_eV": -1.67, "lower_mark_eV": -5.6, "upper_mark_eV": -0.1}}, "shares_within_0.3_eV_of_the_valence_band_top_percent": {"O 2p": 98, "Ge 4p": 1, "the rest": 2}, "shares_within_0.3_eV_of_the_conduction_band_bottom_percent": {"Ge 4s": 55, "O 2p": 20, "Ge 4p": 3, "the rest": 22}, "shares_of_the_highest_filled_state_percent": {"O 2p": 98, "the rest": 2}, "shares_of_the_lowest_empty_state_percent": {"Ge 4s": 58, "O 2p": 20, "the rest": 22}}, "ground_state": {"method": "r²SCAN", "program": "our DFT code", "energy_above_hull_meV_per_atom": 73, "magnetic_order": "none"}, "notes_on_the_results": {"notes": ["The remaining notes are on the crystal's structure and ground state.", "The crystal lies 73 meV per atom above another structure of this formula, one from the Materials Project in space group P4_2/mnm."]}, "run_times": {"this_property": ["Our DFT code, r²SCAN single point with density of states (6 atoms, 7×7×7 k-mesh, 15×15×15 k-mesh for the density of states): 28 s on 4 vCPUs (AMD EPYC)."]}}